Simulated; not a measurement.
{"formula": "C6H10O3", "space_group": "P-1", "property": "electric field gradients and quadrupole couplings", "method": {"name": "r²SCAN+rVV10", "program": "dft", "known_error": "In our tests on 74 crystals, 83 quadrupole couplings of various elements lay typically 10% from the measured ones, and within 25% four times in five, though small ones can be far off."}, "notes": ["The gradients are for atoms at rest. Vzz is the tensor's principal value of largest size. A coupling is the size of eQVzz/h, for the isotope's tabulated quadrupole moment Q (Stone, IAEA, INDC(NDS)-0833, 2021). A site's number counts its element's sites in the structure's order.", "Our tests had no ²H. Where water or a CH₃, NH₃ or NH₄ group turns, a measured coupling is an average, and can be far smaller.", "The remaining notes are on the crystal's structure and ground state.", "In a crystal of molecules, the gap in r²SCAN+rVV10 was typically 35 to 45% narrower than by G₀W₀ in our tests."], "caution": "Some of these results are doubtful; see the notes after them.", "values": {"sites": {"C1": {"Vzz_1e21_V_per_m2": 0.74, "asymmetry": 0.73}, "C2": {"Vzz_1e21_V_per_m2": 0.66, "asymmetry": 0.27}, "C3": {"Vzz_1e21_V_per_m2": 0.67, "asymmetry": 0.98}, "C4": {"Vzz_1e21_V_per_m2": 3.2, "asymmetry": 0.24}, "C5": {"Vzz_1e21_V_per_m2": -2.76, "asymmetry": 0.27}, "C6": {"Vzz_1e21_V_per_m2": 4.96, "asymmetry": 0.34}, "H1": {"Vzz_1e21_V_per_m2": 2.76, "asymmetry": 0.03, "isotope": "2H", "quadrupole_coupling_size_MHz": 0.191, "highest_NQR_line_MHz": 0.145}, "H2": {"Vzz_1e21_V_per_m2": 2.7, "asymmetry": 0.02, "isotope": "2H", "quadrupole_coupling_size_MHz": 0.186, "highest_NQR_line_MHz": 0.141}, "H3": {"Vzz_1e21_V_per_m2": 2.74, "asymmetry": 0.02, "isotope": "2H", "quadrupole_coupling_size_MHz": 0.19, "highest_NQR_line_MHz": 0.143}, "H4": {"Vzz_1e21_V_per_m2": 2.81, "asymmetry": 0.04, "isotope": "2H", "quadrupole_coupling_size_MHz": 0.194, "highest_NQR_line_MHz": 0.147}, "H5": {"Vzz_1e21_V_per_m2": 2.69, "asymmetry": 0.02, "isotope": "2H", "quadrupole_coupling_size_MHz": 0.186, "highest_NQR_line_MHz": 0.14}, "H6": {"Vzz_1e21_V_per_m2": 2.7, "asymmetry": 0.02, "isotope": "2H", "quadrupole_coupling_size_MHz": 0.187, "highest_NQR_line_MHz": 0.141}, "H7": {"Vzz_1e21_V_per_m2": 2.67, "asymmetry": 0.02, "isotope": "2H", "quadrupole_coupling_size_MHz": 0.184, "highest_NQR_line_MHz": 0.139}, "H8": {"Vzz_1e21_V_per_m2": 2.59, "asymmetry": 0.16, "isotope": "2H", "quadrupole_coupling_size_MHz": 0.179, "highest_NQR_line_MHz": 0.141}, "H9": {"Vzz_1e21_V_per_m2": 3.46, "asymmetry": 0.13, "isotope": "2H", "quadrupole_coupling_size_MHz": 0.239, "highest_NQR_line_MHz": 0.187}, "H10": {"Vzz_1e21_V_per_m2": 3.46, "asymmetry": 0.11, "isotope": "2H", "quadrupole_coupling_size_MHz": 0.239, "highest_NQR_line_MHz": 0.186}, "O1": {"Vzz_1e21_V_per_m2": 15.0, "asymmetry": 0.63, "Vzz_axis": "at 47° to the line to its nearest atom, an H", "isotope": "17O", "quadrupole_coupling_size_MHz": 9.28, "highest_NQR_line_MHz": 2.61}, "O2": {"Vzz_1e21_V_per_m2": -14.2, "asymmetry": 0.18, "Vzz_axis": "at 90° to its shortest bond (to C)", "isotope": "17O", "quadrupole_coupling_size_MHz": 8.81, "highest_NQR_line_MHz": 2.63}, "O3": {"Vzz_1e21_V_per_m2": -13.1, "asymmetry": 0.79, "Vzz_axis": "at 87° to the line to its nearest atom, an H", "isotope": "17O", "quadrupole_coupling_size_MHz": 8.11, "highest_NQR_line_MHz": 2.22}}}, "structure": {"cell": {"a": 6.646, "b": 6.908, "c": 7.738, "alpha": 111.48, "beta": 95.07, "gamma": 107.91}, "sites": [["C", "2i", 0.1302, 0.1919, 0.3751], ["C", "2i", 0.1372, 0.318, 0.0959], ["C", "2i", 0.1903, 0.3164, 0.5931], ["C", "2i", 0.1819, 0.3709, 0.3021], ["C", "2i", 0.268, 0.5773, 0.4489], ["C", "2i", 0.2779, 0.5583, 0.6297], ["H", "2i", -0.0291, 0.1988, 0.0274], ["H", "2i", 0.0422, 0.9146, 0.6787], ["H", "2i", 0.0486, 0.2829, 0.6551], ["H", "2i", 0.1587, 0.4666, 0.0691], ["H", "2i", 0.2221, 0.083, 0.3242], ["H", "2i", 0.2454, 0.2392, 0.0255], ["H", "2i", 0.3102, 0.2743, 0.6631], ["H", "2i", 0.3693, 0.7871, 0.3306], ["H", "2i", 0.4094, 0.7727, 0.0267], ["H", "2i", 0.4605, 0.0016, 0.7972], ["O", "2i", 0.3341, 0.7825, 0.4525], ["O", "2i", 0.3475, 0.7208, 0.7869], ["O", "2i", 0.469, 0.8372, 0.1642]], "relaxed_in": "r²SCAN+rVV10", "starting_structure": "a measured one from the Crystallography Open Database"}, "ground_state": {"method": "r²SCAN+rVV10", "program": "dft", "energy_above_hull_meV_per_atom": 134, "magnetic_order": "none"}, "notes_on_the_results": {"notes": ["By Löwdin's projections, O1's p orbital along the axis of Vzz holds 1.34 electrons, and the two across it 1.77 each on average; O2's p orbital along the axis of Vzz holds 1.82 electrons, and the two across it 1.48 each on average; O3's p orbital along the axis of Vzz holds 1.94 electrons, and the two across it 1.57 each on average. These counts move charge from anions to cations, so they compare only between sites with like neighbours, and to about 0.03 electron. In our tests such counts followed large changes of a gradient, but not always those of about 10%.", "Where the asymmetry is near 1, Vzz's sign and axis say little.", "The remaining notes are on the crystal's structure and ground state.", "Its volume ends 7% smaller than in the measured structure from which it began. The calculation leaves out thermal and zero-point expansion."]}, "run_times": {"this_property": ["r²SCAN+rVV10 single point with electric field gradients (38 atoms, 150 k-points): 7 s on 16 vCPUs (AMD EPYC).", "r²SCAN+rVV10 single point (38 atoms, 150 k-points): 20 s on 16 vCPUs (AMD EPYC).", "Together these used 7.2 vCPU-minutes."]}}